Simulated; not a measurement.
{"fragment": "CH3I", "formula": "CH3I", "face": "Cu(111)", "about": "Part of a network of reactions for the thermal atomic layer deposition of Cu on itself. The slab was cut from the crystal at rev-vdW-DF2's lattice (a = 3.608 Å), and is 6.2 Å thick, with its lowest 50% of atoms held. In rev-vdW-DF2's tests of this slab with Cl, CO and an adatom, a finer k-mesh than the energies' moved an energy of adsorption by up to 0.02 eV (1.4%), a wider cell (where the site was the same) by 0.03 eV (2.2%), and more held layers by 0.04 eV (3.0%), where the percentages are of those energies' mean size.", "method": "Plane-wave PAW DFT. rev-vdW-DF2 made the structures and vibrations, from starts that learned potentials proposed, and r²SCAN+rVV10, optB88-vdW and RPBE are single points on those structures. optB88-vdW is close kin to rev-vdW-DF2, so their agreement shows little, and RPBE has no dispersion, so it binds large fragments too weakly. A star marks what is adsorbed. Each fragment is alone in its cell on a clean face, where a film that grows is crowded and rough. Energies are electronic, with no zero-point energy unless they say so. The slab is Cu64, with its lowest 32 atoms held, in a cell of 0.90 nm² by 25 Å, with a dipole correction. Its k-mesh is 2×2 shifted for structures and 4×4 shifted for energies, which are extrapolated from a Gaussian smearing of 0.2 eV. Each energy had a search for lower electronic states. rev-vdW-DF2's also tested for a magnet, and the other methods have spin only where it found one. Free molecules and solids were relaxed in rev-vdW-DF2 too, in cells and meshes of their own, and each method has one cutoff for them and the slab. Atoms count as bonded within 1.22 times the sum of their covalent radii plus 0.1 Å, and hollows of different stacking aren't told apart. Wavenumbers are with the slab held still, so by the reduced mass the stretch of a bond to one of its atoms is too low, by up to about half where that atom is much the lighter.", "search": "The learned potential PET-MAD relaxed 40 starts, which were made by docking it at random sites. It then tried 16 changes to the lowest. Another learned potential relaxed 96 more starts. DFT relaxed 5 of the proposed structures.", "known_errors": ["Against 9 binding energies of H, O and small molecules on Ru, Rh and Ir, derived from measurements, the mean absolute error was 0.33 eV (29% of the mean size) in rev-vdW-DF2, 0.49 (43%) in r²SCAN+rVV10, 0.33 (29%) in optB88-vdW and 0.29 (25%) in RPBE. In rev-vdW-DF2, all of them were too strong. RPBE's error is mostly that of NH₃ and two alkanes, which it binds too weakly or not at all. In rev-vdW-DF2, 7 differences between them of over 0.2 eV (0.61 on average) were 25% off, and 100% had the right sign. So rev-vdW-DF2 missed our pass mark (0.2 eV and 25%, with differences under 50% off and 85% right in sign). Trends between faces are barely tested. No measured case had a halogen, a precursor or a large ligand, or was on Mo or a compound.", "A random 75 early fragments were searched again, about three times as hard and from another seed. In rev-vdW-DF2 that found a state over 0.1 eV lower (3% of a mean formation energy) in 6 of them, by at most 0.8 eV. The larger ones among them had had about 50 to 65 starts on PET-MAD, where later ones have 112."], "adsorption_energy_eV": {"reaction": "CH3I(g) → CH3I*", "rev-vdW-DF2": -0.58, "r²SCAN+rVV10": -0.76, "optB88-vdW": -0.6, "RPBE": 0.12, "range": "0.88 eV, 171% of their mean size (0.18 eV without RPBE)", "signs": "differ, but only by RPBE's"}, "formation_energy_eV": {"reaction": "CH4(g) + HI(g) → CH3I* + H2(g)", "rev-vdW-DF2": 0.08, "r²SCAN+rVV10": -0.03, "optB88-vdW": 0.03, "RPBE": 0.85, "range": "0.88 eV, 356% of their mean size (0.11 eV without RPBE)", "signs": "too near zero to tell"}, "desorption": {"about": "Whole, by detailed balance with an ideal gas, assuming that every collision sticks with no barrier, on 15 sites a nm². It may react sooner. The adsorbate's atoms vibrate harmonically on a rigid slab, with imaginary modes and those under 50 cm⁻¹ raised to that, which understates the entropy of what is loosely bound.", "°C": [200, 300, 400], "rev-vdW-DF2_zero_point_change_on_adsorbing_eV": 0.01, "free_energy_of_adsorption_at_10_Pa_eV": {"rev-vdW-DF2": [0.5, 0.71, 0.92], "r²SCAN+rVV10": [0.31, 0.52, 0.73], "optB88-vdW": [0.47, 0.68, 0.89]}, "log10_rate_constant_per_s": {"rev-vdW-DF2": [9.1, 10.0, 10.6], "r²SCAN+rVV10": [7.2, 8.4, 9.2], "optB88-vdW": [8.9, 9.8, 10.4], "range": [1.9, 1.6, 1.4]}, "unbound_at_this_structure_or_too_weakly_bound_for_a_rate_in": ["RPBE"]}, "in_rev-vdW-DF2": {"bonded": "I to 2 Cu", "bonds_to_the_slab_Å": {"I5–Cu(s)": [2.79, 2.83]}, "own_bonds_Å": {"C1–H2": 1.09, "C1–H3": 1.09, "C1–H4": 1.09, "C1–I5": 2.2}, "bader_charge_e": 0.11, "bader_charges_e": {"C1": -0.17, "H2": 0.06, "H3": 0.05, "H4": 0.06, "I5": 0.1}, "work_function_eV": {"clean": 5.02, "with_it": 4.06}, "d_band_centre_of_the_bonded_atoms_when_clean_eV": -2.44, "largest_move_of_a_slab_atom_Å": 0.06, "wavenumbers_cm-1": "18 28 38 61 71 84 441 828 840 1192 1393 1398 2979 3100 3105", "poses_and_their_eV_above_it_on_the_structures_mesh": [["I to 2 Cu", 0.0], ["I to 1 Cu", 0.0]], "structure_Å": "C1 0.00 0.00 3.45; H2 -0.86 0.57 3.08; H3 -0.03 -0.16 4.54; H4 0.95 0.42 3.11; I5 -0.15 -1.98 2.53; Cu(s) -1.48 -1.80 0.03; Cu(s) 1.10 -1.80 0.04"}, "run_times": ["a search for a fragment's poses with the learned potential PET-MAD (69 atoms): 159 s on 16 vCPUs (AMD EPYC).", "relaxations with a learned potential, and not DFT (69 atoms): 10 s on one shared H100.", "rev-vdW-DF2 relaxation of a slab, 6 runs (64 to 69 atoms): 33 to 237 s each on 16 vCPUs (AMD EPYC, Intel Xeon).", "rev-vdW-DF2 single point on a slab, with a search for lower electronic states, 4 runs (64 to 69 atoms): 22 to 497 s each on 16 vCPUs (AMD EPYC).", "r²SCAN+rVV10 single point on a slab, with a search for lower electronic states, 2 runs (64 to 69 atoms): 210 to 439 s each on 16 vCPUs (AMD EPYC, Intel Xeon).", "optB88-vdW single point on a slab, with a search for lower electronic states, 2 runs (64 to 69 atoms): 73 to 91 s each on 16 vCPUs (AMD EPYC, Intel Xeon).", "RPBE single point on a slab, with a search for lower electronic states, 2 runs (64 to 69 atoms): 50 to 171 s each on 16 vCPUs (AMD EPYC, Intel Xeon).", "rev-vdW-DF2 force constants of an adsorbate by finite differences in the DFT code (69 atoms): 629 s on 16 vCPUs (AMD EPYC)."]}